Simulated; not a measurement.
{"formula": "ScZrZnAl", "space_group": "P4mm", "property": "electric field gradients and quadrupole couplings", "method": {"name": "r²SCAN", "program": "dft", "known_error": "In our tests on 74 crystals, none a known magnet or with a U, 83 quadrupole couplings lay typically 10% from the measured ones, but small ones can be far off, and in four salts with nearly degenerate d orbitals Fe's Mössbauer splittings were mostly 1.6 to 3 times too large."}, "notes": ["The gradients are for atoms at rest. Vzz is the tensor's principal value of largest size. A coupling is the size of eQVzz/h, for the isotope's tabulated quadrupole moment Q (Stone, IAEA, INDC(NDS)-0833, 2021).", "The gradients are those of the magnetic state, whose order, uneven filling of the orbitals or slight distortion can give a site a gradient or an asymmetry that the structure's symmetry forbids. Where it makes a site's atoms differ, the largest is given. An NQR line leaves out the hyperfine field of that order, which would split it."], "caution": "Some of these results are doubtful; see the notes after them.", "structure": {"cell": {"a": 3.3, "c": 6.882}, "sites": [["Sc", "1a", 0, 0, 0], ["Zr", "1a", 0, 0, 0.4831], ["Zn", "1b", 0.5, 0.5, 0.233], ["Al", "1b", 0.5, 0.5, 0.7428]], "relaxed_in": "r²SCAN", "starting_structure": "a calculated one from the Alexandria database"}, "values": {"sites": {"Sc": {"Vzz_1e21_V_per_m2": -0.29, "asymmetry": 0.0, "isotope": "45Sc", "quadrupole_coupling_size_MHz": 1.54, "highest_NQR_line_MHz": 0.331}, "Zr": {"Vzz_1e21_V_per_m2": 1.67, "asymmetry": 0.0, "isotope": "91Zr", "quadrupole_coupling_size_MHz": 7.1, "highest_NQR_line_MHz": 2.13}, "Zn": {"Vzz_1e21_V_per_m2": 2.03, "asymmetry": 0.0, "isotope": "67Zn", "quadrupole_coupling_size_MHz": 5.98, "highest_NQR_line_MHz": 1.79}, "Al": {"Vzz_1e21_V_per_m2": -1.06, "asymmetry": 0.0, "Vzz_axis": "along c", "isotope": "27Al", "quadrupole_coupling_size_MHz": 3.76, "highest_NQR_line_MHz": 1.13}}}, "ground_state": {"method": "r²SCAN", "program": "dft", "energy_above_hull_meV_per_atom": 52, "magnetic_order": "ferromagnetic", "kind_of_order_is_decided_in_this_method": false}, "notes_on_the_results": {"notes": ["By Löwdin's projections, Al's p orbital along the axis of Vzz holds 0.98 electrons, and the two across it 0.82 each on average. These counts move charge from anions to cations, so they compare only between sites with like neighbours, and to about 0.03 electron. In our tests an imbalance of under 0.2 electron followed the gradient poorly.", "At Sc, Zr and Zn, a coarser mesh of k-points may change the gradient by up to a quarter, or by 0.04 × 10²¹ V/m² where it is small.", "The remaining notes are on the crystal's structure and ground state.", "The magnetic order is undecided, since the lowest states are too close to rank with confidence. DFT often gives a metal weak moments that the real one lacks, so this one's may not be real."]}, "run_times": {"this_property": ["r²SCAN single point with electric field gradients, 2 runs (4 atoms, spin-polarised): 38 s (5,184 k-points) and 1.7 min (13,456 k-points) on 16 vCPUs (AMD EPYC).", "r²SCAN single point (4 atoms, 2,744 k-points, spin-polarised): 73 s on 4 vCPUs (AMD EPYC).", "Together these used 42 vCPU-minutes."]}}